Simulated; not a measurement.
{"formula": "Sc3Ni2IrSn3", "space_group": "P-62m", "property": "plasma frequency and Fermi velocity", "method": {"name": "r²SCAN", "program": "The DFT code and BoltzTraP2 26.3.1", "known_error": "In our tests on 28 metals, its plasma frequencies missed the measured ones by 13% in the median and were mostly too high, most of all in the magnets Fe and FeSn, at 1.7 and 2.6 times the measured."}, "notes": ["BoltzTraP2 interpolated the bands from 120 irreducible k-points. The sums over the Fermi surface are at 300 K, without spin–orbit coupling. The plasma frequency is Drude's, unscreened. All electrons are taken to have one mean free path λ, which isn't calculated. Correlations that make electrons heavier are left out."], "values": {"plasma_frequency_eV": 3.14, "rms_fermi_velocity_1e5_m_per_s": 4.08, "resistivity_times_mean_free_path_1e-16_ohm_m2": 21.4, "lowest_plasma_frequency_eV": 1.68, "highest_plasma_frequency_eV": 4.88, "resistivity_times_mean_free_path_along_best_axis_1e-16_ohm_m2": 9.58, "resistivity_times_mean_free_path_along_worst_axis_1e-16_ohm_m2": 56.1}, "structure": {"cell": {"a": 7.267, "c": 3.59}, "sites": [["Sc", "3f", 0.3925, 0, 0], ["Ni", "2d", "1/3", "2/3", 0.5], ["Ir", "1a", 0, 0, 0], ["Sn", "3g", 0.7192, 0, 0.5]], "relaxed_in": "r²SCAN", "starting_structure": "a calculated one from the Open Quantum Materials Database"}, "ground_state": {"method": "r²SCAN", "program": "dft", "energy_above_hull_meV_per_atom": 41, "magnetic_order": "none"}, "notes_on_the_results": {"notes": ["The plasma frequency is 1.68 eV in the ab plane and 4.88 along c, with a root mean square of 3.14. On their own k-mesh, these sums have 0.41 states per eV and atom at the Fermi level.", "The resistivity times λ is 56.1 × 10⁻¹⁶ Ω m² in the ab plane and 9.58 along c, with a harmonic mean of 21.4."]}, "run_times": {"this_property": ["r²SCAN single point with band energies, 2 runs (9 atoms, 396 k-points): 21 s (bands at 56 k-points) and 26 s (bands at 120 k-points) on 4 vCPUs (AMD EPYC).", "r²SCAN single point with band energies (9 atoms, 396 k-points, bands at 320 k-points): 20 s on 16 vCPUs (AMD EPYC).", "BoltzTraP2, band interpolation and Boltzmann transport, 2 runs (9 atoms, 5 bands): 3 s (56 irreducible k-points) and 3 s (120 irreducible k-points) on 4 vCPUs (AMD EPYC).", "Together these used 8.9 vCPU-minutes."]}}